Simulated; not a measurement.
{"material": "amorphous SiO₂/largely crystalline HfO₂ with an oxide layer of 75% Zr and 25% Nb", "family": "dipole layers between amorphous silica and largely crystalline hafnia", "design": {"dopant": "Nb", "codopant": "Zr", "share": 75}, "added_cations_1e14_per_cm2": {"Nb": 1.81, "Zr": 5.44}, "method": "Learned potentials made this structure. NEP89 quenched the two films, and PET-MAD relaxed them, and then, with every mass set to 25 u, melted the middle of the stack at 5000 K, held it at 3200 K for 4.5 ps, cooled it to 1400 K in 9 ps and then to 100 K, and relaxed it. r²SCAN at 500 eV (PAW, Γ point, dipole correction) then relaxed it for up to 12 steps, towards 0.12 eV/Å. Atoms tagged 0 stayed where the potentials put them, and those tagged 2 moved as one body. The undoped stacks' and crystalline oxides' values were calculated beforehand in the DFT code, with the same PAW files. A threshold shift is the vacuum step of a blank, which is the same stack with a layer of HfO₂, less this stack's.", "check_against_measurements": "This method missed its check: for six elements, differences between mean shifts were 0.32 V off, where 0.25 was allowed and predicting no change gives 0.44. That supports a large change's direction, and not its size. The other quantities are unchecked. No measured shift was compared for Nb. No measured shift was compared for Zr.", "limits": "There is no silicon channel, gate metal or fixed charge, and the layer was put at the interface by hand. The potentials have no explicit long-range electrostatics. PET-MAD's energies favour large dipoles more than r²SCAN's do, so it probably exaggerates differences between layers. The slab's free faces can set its gap. The melt's height is fixed by an assumed volume for each oxide, which the added thickness mostly repeats.", "note": "This is one small glass. Its step scatters from glass to glass by 0.6 to 1.2 V, depending on the layer, so only the mean of many is a prediction. A state's shares are as the DFT code divides it among the atoms, and another division would give other shares.", "zero_of_the_shifts": "The blank only adds HfO₂ to HfO₂, which should shift nothing, yet its vacuum step lies 0.26 ± 0.05 V from that of the stack with no layer, for an unknown cause. So the zero of these shifts is unsure by about that much, and those from the blank were mostly more negative than the measured ones. This layer's mean shift is negative from the blank and positive from the stack with no layer, so the calculation doesn't show which way it moves a threshold.", "threshold_shift_of_all_cells_V": {"mean": -0.087, "standard_error": 0.065, "cells": 128, "mean_from_the_stack_with_no_layer": 0.178}, "r2SCAN": {"vacuum_step_hafnia_less_silica_eV": -1.7, "slab_gap_eV": 3.821, "highest_filled_state_shares": {"O": 0.95, "Si": 0.0, "Hf": 0.03, "Zr": 0.02, "Nb": 0.0}, "lowest_empty_state_shares": {"O": 0.34, "Si": 0.02, "Hf": 0.0, "Zr": 0.01, "Nb": 0.62}, "threshold_shift_V": 0.735, "largest_force_left_eV_per_angstrom": 0.103, "dopants": {"Nb": {"effective_coordination_number": 4.2, "oxygen_bond_angstrom": 1.906, "share_of_its_oxygens_on_Si": 0.22, "share_of_its_oxygens_on_Hf": 0.22}, "Zr": {"effective_coordination_number": 5.24, "oxygen_bond_angstrom": 2.072, "share_of_its_oxygens_on_Si": 0.33, "share_of_its_oxygens_on_Hf": 0.52}}, "Si_O_Si_bridges": 42, "oxygens_on_one_Si": 12, "O_O_bonds": 0}, "HSE06_on_that_structure": {"vacuum_step_hafnia_less_silica_eV": -1.82, "slab_gap_eV": 4.947}, "structure_from_the_learned_potentials": {"cell_angstrom": [10.5, 10.5, 29.0], "elements": "O Si Si Si O O O Si O O O O O O O Si O O Si Si O O Si O O Si O O Si O Si O Si O Si O O O Si O O O O O Si Si O O O Si O O O O Si O O Si O O O O O Si O Si O Si Si Si O O O O Hf O O O Hf Hf O Hf O Hf Hf O O Hf O O O O Hf O O O O Hf Hf O O O Hf O O Hf O O O O Hf O Hf Hf O O Hf Hf Hf O O O O O O O O O Hf O O Hf Hf Hf Hf O O O O Hf O O O O O O O O O Zr O O O Nb O O O O O Zr O Nb O O Zr Zr Zr O Zr", "tags": "0001010110010101001110110111000101111000000100001001010101111010110001011212121111122222121211121222222211212221121212112122121111212212112221111111111111111111111111111", "positions_angstrom": [[7.743, 0.365, 5.431], [9.655, 6.299, 8.05], [7.18, 1.645, 6.306], [9.36, 2.177, 11.985], [1.966, 5.513, 5.633], [2.886, 3.817, 9.686], [10.245, 7.582, 7.265], [1.62, 9.035, 10.051], [0.489, 10.144, 10.346], [6.762, 8.245, 5.237], [7.498, 1.3, 7.884], [9.847, 1.937, 10.442], [8.402, 5.485, 7.399], [2.602, 9.144, 11.348], [0.429, 5.288, 7.971], [7.262, 0.426, 13.354], [3.124, 0.401, 6.658], [3.268, 7.054, 7.395], [9.847, 7.276, 10.774], [2.891, 3.054, 11.142], [7.974, 1.391, 12.274], [9.973, 4.476, 5.68], [5.557, 6.636, 10.881], [6.629, 5.479, 11.122], [5.882, 6.712, 7.224], [4.104, 7.198, 13.651], [8.939, 8.557, 11.019], [7.283, 10.257, 9.992], [1.796, 0.036, 7.527], [5.55, 1.588, 6.107], [4.544, 6.226, 7.982], [0.85, 7.613, 10.25], [3.195, 3.532, 8.074], [9.177, 6.461, 9.57], [5.097, 2.376, 13.145], [4.144, 2.671, 14.459], [2.392, 3.966, 12.406], [1.057, 1.199, 8.422], [6.973, 10.341, 8.433], [4.412, 6.795, 5.097], [4.245, 4.676, 7.6], [9.366, 8.758, 5.245], [4.045, 2.17, 8.183], [4.594, 6.828, 12.173], [7.913, 9.271, 5.826], [8.308, 4.665, 6.002], [7.144, 5.593, 5.198], [2.264, 9.379, 8.573], [3.127, 0.311, 16.424], [2.872, 6.86, 5.818], [5.365, 10.351, 8.075], [4.633, 6.402, 9.573], [7.734, 9.245, 7.474], [6.338, 8.016, 10.606], [6.051, 6.814, 5.612], [1.93, 1.769, 10.897], [7.751, 3.126, 5.976], [7.424, 9.077, 11.094], [8.0, 0.384, 14.81], [2.509, 7.628, 13.47], [9.819, 6.448, 12.211], [1.903, 3.441, 7.062], [9.12, 3.747, 12.077], [0.908, 4.65, 6.539], [10.377, 1.572, 13.087], [2.053, 9.098, 12.883], [0.64, 10.018, 6.556], [0.274, 8.526, 6.065], [4.538, 0.976, 7.225], [0.701, 1.208, 10.009], [1.712, 7.989, 5.427], [2.392, 10.399, 13.729], [1.072, 5.643, 14.608], [2.109, 5.817, 22.081], [9.768, 2.295, 19.706], [10.082, 2.322, 21.875], [8.194, 9.351, 17.869], [2.11, 9.318, 22.084], [4.677, 2.436, 19.768], [4.488, 5.794, 19.916], [3.11, 2.033, 18.383], [9.853, 5.861, 19.677], [9.298, 7.37, 15.128], [3.576, 9.316, 23.482], [6.24, 0.573, 22.38], [7.355, 2.324, 22.082], [4.827, 5.822, 21.898], [6.24, 7.571, 22.38], [0.605, 2.476, 18.199], [4.87, 0.57, 23.854], [0.734, 5.813, 18.239], [7.686, 4.073, 23.899], [9.705, 9.381, 19.683], [8.643, 4.777, 14.654], [0.715, 4.102, 20.227], [7.352, 9.323, 22.085], [5.485, 2.831, 17.946], [3.575, 2.316, 23.482], [8.832, 2.322, 23.463], [10.125, 7.572, 23.829], [7.684, 0.574, 23.897], [10.081, 5.821, 21.875], [3.574, 5.816, 23.48], [4.827, 9.322, 21.899], [8.226, 5.957, 17.693], [1.524, 0.511, 18.005], [2.427, 7.566, 23.898], [8.714, 0.623, 19.774], [2.428, 4.067, 23.898], [4.871, 7.568, 23.855], [0.996, 0.567, 22.363], [3.182, 5.801, 18.303], [2.016, 7.654, 18.606], [0.996, 4.066, 22.36], [6.86, 6.43, 13.888], [2.427, 0.566, 23.903], [4.617, 9.232, 16.254], [8.832, 5.82, 23.462], [1.948, 4.048, 18.556], [6.004, 4.011, 20.187], [10.126, 4.068, 23.831], [0.715, 7.519, 20.247], [10.123, 0.571, 23.83], [4.871, 4.07, 23.856], [5.992, 7.618, 20.234], [4.828, 2.323, 21.899], [5.452, 0.603, 20.185], [2.896, 9.652, 18.864], [4.579, 9.262, 19.848], [3.413, 7.517, 20.1], [2.11, 2.315, 22.084], [4.208, 2.066, 16.491], [0.995, 7.568, 22.36], [8.831, 9.321, 23.462], [7.075, 7.65, 18.374], [7.354, 5.822, 22.083], [6.348, 4.749, 16.232], [8.706, 4.116, 19.606], [7.686, 7.571, 23.897], [6.24, 4.072, 22.381], [10.081, 9.321, 21.875], [0.747, 0.591, 20.053], [0.549, 9.11, 18.206], [5.509, 9.033, 18.126], [7.187, 9.479, 12.632], [5.743, 5.854, 18.393], [4.314, 2.465, 11.719], [6.254, 3.479, 13.211], [4.716, 8.483, 14.411], [2.504, 4.187, 14.389], [1.582, 2.638, 15.166], [0.152, 0.471, 16.43], [5.781, 0.605, 16.441], [0.071, 7.017, 13.896], [5.717, 0.918, 13.458], [8.68, 7.57, 19.748], [6.184, 7.423, 16.392], [8.159, 2.34, 17.654], [3.375, 4.029, 20.04], [0.882, 0.918, 14.629], [3.997, 5.845, 14.589], [7.659, 6.056, 15.491], [0.449, 8.821, 13.248], [3.33, 4.068, 16.529], [7.584, 4.785, 12.728], [7.155, 4.104, 18.176], [4.506, 5.898, 16.647], [3.343, 7.761, 16.813], [7.841, 0.549, 16.807]]}, "structure_after_r2SCAN": {"cell_angstrom": [10.5, 10.5, 29.0], "elements": "O Si Si Si O O O Si O O O O O O O Si O O Si Si O O Si O O Si O O Si O Si O Si O Si O O O Si O O O O O Si Si O O O Si O O O O Si O O Si O O O O O Si O Si O Si Si Si O O O O Hf O O O Hf Hf O Hf O Hf Hf O O Hf O O O O Hf O O O O Hf Hf O O O Hf O O Hf O O O O Hf O Hf Hf O O Hf Hf Hf O O O O O O O O O Hf O O Hf Hf Hf Hf O O O O Hf O O O O O O O O O Zr O O O Nb O O O O O Zr O Nb O O Zr Zr Zr O Zr", "tags": "0001010110010101001110110111000101111000000100001001010101111010110001011212121111122222121211121222222211212221121212112122121111212212112221111111111111111111111111111", "positions_angstrom": [[7.743, 0.365, 5.431], [9.655, 6.299, 8.05], [7.18, 1.645, 6.306], [9.34, 2.361, 11.83], [1.966, 5.513, 5.633], [2.834, 3.872, 9.644], [10.245, 7.582, 7.265], [1.614, 9.095, 10.05], [0.472, 10.199, 10.358], [6.762, 8.245, 5.237], [7.498, 1.3, 7.884], [9.852, 2.04, 10.322], [8.402, 5.485, 7.399], [2.61, 9.27, 11.328], [0.429, 5.288, 7.971], [7.283, 0.638, 13.247], [3.124, 0.401, 6.658], [3.268, 7.054, 7.395], [9.851, 7.318, 10.762], [2.856, 3.126, 11.091], [7.956, 1.588, 12.133], [9.973, 4.476, 5.68], [5.522, 6.754, 10.852], [6.64, 5.642, 11.076], [5.882, 6.712, 7.224], [3.992, 7.35, 13.512], [8.898, 8.566, 10.98], [7.312, 10.32, 9.984], [1.796, 0.036, 7.527], [5.55, 1.588, 6.107], [4.544, 6.226, 7.982], [0.86, 7.676, 10.281], [3.195, 3.532, 8.074], [9.21, 6.46, 9.578], [5.111, 2.549, 13.026], [4.135, 2.849, 14.313], [2.33, 4.053, 12.323], [1.057, 1.199, 8.422], [6.973, 10.341, 8.433], [4.412, 6.795, 5.097], [4.245, 4.676, 7.6], [9.366, 8.758, 5.245], [4.045, 2.17, 8.183], [4.466, 6.89, 12.07], [7.913, 9.271, 5.826], [8.308, 4.665, 6.002], [7.144, 5.593, 5.198], [2.264, 9.379, 8.573], [3.081, 0.481, 16.262], [2.872, 6.86, 5.818], [5.365, 10.351, 8.075], [4.623, 6.47, 9.552], [7.734, 9.245, 7.474], [6.241, 8.178, 10.677], [6.051, 6.814, 5.612], [1.931, 1.81, 10.88], [7.751, 3.126, 5.976], [7.419, 9.163, 11.104], [8.035, 0.686, 14.688], [2.377, 7.782, 13.418], [9.848, 6.539, 12.225], [1.903, 3.441, 7.062], [9.135, 3.934, 11.901], [0.908, 4.65, 6.539], [10.365, 1.797, 12.947], [1.982, 9.288, 12.829], [0.64, 10.018, 6.556], [0.274, 8.526, 6.065], [4.538, 0.976, 7.225], [0.7, 1.256, 9.99], [1.712, 7.989, 5.427], [2.324, 10.583, 13.676], [1.058, 5.776, 14.579], [1.859, 6.078, 21.842], [9.562, 2.568, 19.413], [9.832, 2.582, 21.635], [8.096, 9.532, 17.625], [1.86, 9.578, 21.845], [4.496, 2.681, 19.545], [4.303, 6.043, 19.681], [2.983, 2.241, 18.176], [9.654, 6.121, 19.408], [9.342, 7.512, 15.084], [3.326, 9.577, 23.242], [5.99, 0.834, 22.14], [7.105, 2.585, 21.843], [4.578, 6.083, 21.658], [5.99, 7.832, 22.14], [0.481, 2.735, 17.984], [4.621, 0.831, 23.615], [0.594, 6.068, 17.998], [7.436, 4.334, 23.659], [9.56, 9.599, 19.416], [8.567, 4.898, 14.614], [0.518, 4.38, 19.973], [7.103, 9.584, 21.845], [5.395, 3.027, 17.764], [3.326, 2.576, 23.242], [8.582, 2.582, 23.223], [9.875, 7.832, 23.59], [7.434, 0.835, 23.658], [9.831, 6.081, 21.635], [3.325, 6.077, 23.24], [4.577, 9.582, 21.659], [8.16, 6.194, 17.6], [1.389, 0.766, 17.84], [2.178, 7.826, 23.658], [8.555, 0.848, 19.4], [2.178, 4.327, 23.658], [4.621, 7.828, 23.615], [0.746, 0.827, 22.123], [3.039, 6.047, 18.052], [1.868, 7.897, 18.362], [0.746, 4.327, 22.12], [6.952, 6.673, 13.723], [2.177, 0.827, 23.663], [4.57, 9.478, 16.023], [8.582, 6.081, 23.222], [1.777, 4.316, 18.329], [5.8, 4.273, 19.974], [9.876, 4.329, 23.591], [0.521, 7.785, 19.989], [9.873, 0.832, 23.591], [4.621, 4.331, 23.616], [5.793, 7.874, 20.015], [4.578, 2.584, 21.659], [5.277, 0.852, 19.971], [2.726, 9.907, 18.686], [4.416, 9.511, 19.613], [3.233, 7.763, 19.856], [1.86, 2.576, 21.844], [4.136, 2.241, 16.314], [0.745, 7.828, 22.12], [8.582, 9.582, 23.223], [6.931, 7.9, 18.191], [7.105, 6.082, 21.843], [6.289, 4.992, 16.081], [8.508, 4.376, 19.478], [7.436, 7.832, 23.657], [5.99, 4.333, 22.141], [9.831, 9.582, 21.635], [0.556, 0.832, 19.812], [0.422, 9.341, 17.941], [5.39, 9.283, 17.91], [7.279, 9.647, 12.63], [5.622, 6.113, 18.208], [4.319, 2.611, 11.612], [6.268, 3.648, 13.105], [4.637, 8.65, 14.193], [2.454, 4.316, 14.291], [1.601, 2.735, 15.117], [-0.068, 0.739, 16.301], [5.761, 0.838, 16.253], [0.124, 7.194, 13.854], [5.724, 1.083, 13.327], [8.49, 7.841, 19.582], [6.139, 7.633, 16.191], [8.122, 2.652, 17.542], [3.19, 4.281, 19.798], [0.757, 1.09, 14.513], [3.929, 6.004, 14.441], [7.643, 6.282, 15.364], [0.375, 9.031, 13.166], [3.307, 4.271, 16.356], [7.627, 4.946, 12.652], [7.003, 4.349, 18.029], [4.432, 6.126, 16.457], [3.296, 8.018, 16.609], [7.861, 0.813, 16.686]]}, "run_times": ["melt and quench of 2 cells with the learned potential PET-MAD, 64 runs (169 atoms): 2,537 to 5,374 s each on 4 vCPUs (AMD EPYC, Intel Xeon).", "r²SCAN relaxation, 128 runs (169 atoms): 93 to 1,081 s each on 16 vCPUs (AMD EPYC, Intel Xeon).", "HSE06 single point, 4 runs (169 atoms): 486 to 819 s each on 16 vCPUs (AMD EPYC, Intel Xeon)."]}